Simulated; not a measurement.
{"defect": "a dangling bond on C, backed by three Si", "passivant": "H", "place": "0.9 Å into the 4H-SiC from interface 2, the C face, (000-1), of 4H-SiC under SiO₂", "stack": "SiO₂ on the polar faces of 4H-SiC", "series": ["one dangling bond's passivants (at H187, a dangling bond on C, backed by three Si) in a stack of SiO₂ on the polar faces of 4H-SiC, by the passivant", "H on the dangling bonds in a stack of SiO₂ on the polar faces of 4H-SiC"], "model": "The clean cell has 282 atoms and is 11.1 × 11.1 Å in the plane. It repeats 15 Å of 4H-SiC and 11 Å of amorphous SiO₂, with no vacuum. In the plane the 4H-SiC has r²SCAN's lattice constant (a = 3.078 Å). The film is one small, fully bonded network of about 2.2 g/cm³, which stands in for the glass. Interface 1 has 11 Si–O bonds to the film, with one C adatom on three Si. Interface 2 has eight C–Si and three C–O bonds to the film. The cell is one of 48 networks that were annealed by switching bonds under a model of springs, with eight H atoms on chosen sorts of site. The learned potential PET-MAD relaxed the lowest, and r²SCAN chose among eight for a low energy, a clean gap, a small field in the channel and a usual density. The cell was aged until 47 anneals and pushes with PET-MAD proposed nothing that r²SCAN put 0.01 eV lower. r²SCAN then relaxed its atoms and its period. A real interface has many local structures, and this is only one.", "method": "Plane-wave PAW DFT in our DFT code, with waves that fade out about a cutoff of 510 eV and end at 561, the one k-point (¼, ¼, ¼) and 0.01 eV of Gaussian smearing. The meta-GGA r²SCAN and the screened hybrid HSE06 each relaxed all the atoms, at a fixed lattice. The learned potential PET-MAD, which knows no charge, relaxed 12 starts of the bare defect and 13 with the passivant, and proposed their forms. Rough neutral single points, and then the relaxed states' orbitals, suggested which charges could be stable with the Fermi level between about -1.6 and 4.7 eV on HSE06's scale below. No charge past ±4 was tried, nor past ±2 in a cell that differs from the clean one only by an O atom or an added H. r²SCAN relaxed the likeliest forms, and any that were built by rule, with the charge +1, 0 or −1 when bare and +2 or 0 with the passivant. In each charge that the passivated one held, it also relaxed any new form among the lowest two that another learned potential found from those forms and 32 or more distortions. HSE06 relaxed the lowest of them, and further starts. Each charge's lowest state was then solved again with a free spin and a search for lower electronic states. A charge counts only if it stays at the defect, and its periodic images are removed by this study's own solution of Komsa and Pasquarello's model for layered dielectrics. The single points are only of the charges that HSE06 holds. So small a cell can't show a shallow level. A layer's band edges are calculated apart, in the same functional on a k-mesh, and lined up by the potential at its inner atoms. They are the bulk material's, and lack a thin layer's confinement, though a monolayer's are those of the lone sheet. A crystal's have r²SCAN's shift from spin–orbit coupling, which nothing else has, and a glass's lie in the tails of its bands. No energy has vibrations or temperature.", "known_errors": "Against 10 measured activation energies of H₂'s reaction with dangling bonds and of the H's loss, with zero-point terms, HSE06 was 0.35 eV off on average (16% of their size). That missed our marks, but beat predicting no change between like cases. The others' mean misses were: HISS 0.36 eV (17%), r²SCAN 0.39 eV (18%). At the Si and Ge of a channel, its barriers counted from H₂ in the gas were on average 0.33 eV too low (21%), and its energies to free an H atom 0.48 eV too high (18%). Some of the measured barriers count from H₂ dissolved in the oxide, which could move that first error by 0.1 eV (6%) either way. Those are all in Si, SiGe, SiC or SiO₂, and no other material's, passivant's or step's energy was checked. r²SCAN's anharmonic X–H stretches were on average 2.6% from 12 measured ones, some of them on free surfaces. That failed our check, as it did no better between like cases than predicting no change. Against 10 measured levels of dangling bonds at Si and SiC under SiO₂, HSE06 was 0.58 eV off on average (28% of the gap). That failed our check, as it did no better between like cases than predicting no change. On Si its +1/0 levels were on average 0.31 eV too low (28%), and its 0/−1 levels 0.13 eV too high (12%). On SiC those of a C adatom over a second-layer C, which may not be the measured centre, were 2.01 eV too high (62%). On the hollow site, which was tried afterwards, its +1/0 level was 0.43 eV too low (13%), and its 0/−1 level 0.92 eV too high (28%). Against 46 measured levels of main-group defects in bulk crystals, placed in the middle of such stacks' channels, HSE06 gave a value for 43, and was 0.13 eV off on average (7% of the gap). That missed our marks, but beat predicting no change between like cases. Against 24 measured levels of transition metals placed likewise, HSE06 was 0.18 eV off on average (13% of the gap). That passed our check. Against 9 measured levels in insulators, which are less surely assigned, HSE06 gave a value for 7, and was 0.54 eV off on average (8% of the insulator's calculated gap), mostly too low. That missed our marks, but beat predicting no change between like cases. Against 36 measured valence offsets at insulators, HSE06 was 0.73 eV off on average (36% of their size), mostly too low. That missed our marks, but beat predicting no change between like cases. HSE06's isotropic hyperfine couplings were a median of 22% from 9 measured ones. That missed our marks, but beat predicting no change between like cases. This stack's HSE06 barrier for holes from 4H-SiC into amorphous SiO₂, at its (0001) face, is 0.64 eV (23%) under the median of 4 laboratories' measurements, which span 1.1 eV. This stack's HSE06 barrier for electrons from the valence edge of 4H-SiC into amorphous SiO₂, at its (0001) face, is 0.72 eV (12%) under one laboratory's measurement. A 4×4 k-mesh moved r²SCAN's formation energies of seven defects by up to 0.03 eV (about 1%) in a stack on Si that is 12 Å wide, and a Si vacancy's by 0.18 eV (about 5%) in one of 11 Å. The search for forms had one round unless the method says two, and it can miss a lower one, above all in a glass. After one round, a harder search put some charge over 0.1 eV lower in r²SCAN in 18 of 70 random defects, by 0.55 eV on average (19% of those formation energies) and up to 1.3. After two, a third round did so in 8 of 50 others, by 0.47 eV on average (23% of those formation energies) and up to 1.0. A state with fewer than two unpaired electrons had our DFT code's light search for lower electronic states, and its standard one lowered none of 180 such states. In 139 defects, VASP's r²SCAN levels on the same structures differed by 0.02 eV on average (0.8% of the first layer's HSE06 gap). In 73 cases drawn at random, a wider search from another seed found a passivated form over 0.1 eV lower in r²SCAN for 21, by up to 3.44 eV (74% of its binding energy). In 69 cases, VASP's r²SCAN binding energy on the same structures differed by 0.03 eV on average (0.5%).", "notes": ["The passivated site is the clean stack's own, which was built round this H.", "In each charge the search preferred forms in which the passivant stays as a cap on that atom. One with other bonds can be lower.", "The lone interstitial: In HSE06's charge +1 it brings the new bonds Si87–H283 and C102–H283. In HSE06's charge −1 it brings the new bonds Si76–H283, Si81–H283, Si87–H283 and Si116–H283.", "Bare: At a level outside the gap of 4H-SiC, one of the two charges would in time give its carrier to those bands. It stays at the defect here, since this thin cell's gap is wider or its own atoms hold it.", "With the passivant: Other charges were tried only in r²SCAN, which gave none that HSE06 took up. This cell can't show a shallow level."], "conventions": "Edges, levels and orbitals count from each functional's own valence edge of 4H-SiC, where that layer comes nearest to the bare defect, though a lone interstitial inside that layer counts from the edge at its own place. A built-in field makes that edge vary with depth, which moves any energy that changes the charge. A binding energy is what it takes to remove the passivant, and a reaction energy is negative where passivation gives energy off. An energy at an edge or at mid-gap has the Fermi level there in 4H-SiC, and each defect in its lowest held charge. Atoms keep their numbers in the clean stack, added ones follow those, and z runs across the layers. Each near atom is at its periodic image nearest the defect, so a bond may cross the cell's edge. An IAO charge is an atom's charge in our DFT code's intrinsic atomic orbitals.", "band_edges_eV": {"HSE06": {"4H-SiC": {"valence": 0.0, "conduction": 3.13}, "amorphous SiO₂": {"valence": -2.36, "conduction": 5.11}}, "HISS": {"4H-SiC": {"valence": 0.0, "conduction": 3.67}, "amorphous SiO₂": {"valence": -2.67, "conduction": 5.87}}, "TASK": {"4H-SiC": {"valence": 0.0, "conduction": 2.96}, "amorphous SiO₂": {"valence": -2.12, "conduction": 6.38}}, "r²SCAN": {"4H-SiC": {"valence": 0.0, "conduction": 2.6}, "amorphous SiO₂": {"valence": -1.92, "conduction": 4.44}}, "G₀W₀ from HSE06, in the bulk crystal, on HSE06's scale, with no like correction to the defect's levels": {"known_error": "G₀W₀'s edges aren't shown to be better than the hybrids'. It has no vertex terms or vibrations, its gap of Si is 1.41 eV, or 26% over the 1.12 measured at room temperature, and a start from r²SCAN made seven crystals' gaps 6 to 15% narrower.", "4H-SiC": {"valence": -0.68, "conduction": 3.01}}}, "binding_energy_eV": {"against a free H atom": {"with both in charge 0": {"HSE06": 4.46, "HISS": 4.48, "r²SCAN": 4.41}, "at the valence edge": {"HSE06": 4.46, "HISS": 4.48, "r²SCAN": 4.41}, "at mid-gap": {"HSE06": 4.46, "HISS": 4.48, "r²SCAN": 4.41}, "at the conduction edge": {"HSE06": 3.16, "HISS": 3.07, "r²SCAN": 3.26}}, "against interstitial H, as found at one place 7.0 Å into the 4H-SiC": {"at the valence edge, where HSE06 gives that the charge +1": {"HSE06": 2.78, "r²SCAN": 3.07}, "at mid-gap, where HSE06 gives that the charge +1": {"HSE06": 4.35, "r²SCAN": 4.37}, "at the conduction edge, where HSE06 gives that the charge −1": {"HSE06": 1.94, "r²SCAN": 2.1}}}, "reaction_energy_at_mid-gap_eV": {"exchanging atoms with H₂ molecules": {"HSE06": -2.19, "HISS": -2.21, "r²SCAN": -2.08}}, "effect on the gap of 4H-SiC": {"bare, it has a deep level in the gap; with the passivant, it is neutral across the gap": ["HSE06", "HISS", "r²SCAN"]}, "lowest_held_charges_as_the_Fermi_level_rises_through_that_gap": {"bare": {"HSE06": ["0", "−1"], "HISS": ["0", "−1"], "TASK": ["0", "−1"], "r²SCAN": ["0", "−1"]}, "passivated": {"HSE06": ["0"], "HISS": ["0"], "r²SCAN": ["0"]}}, "charge_transition_levels_eV": {"bare": {"+1/0": {"HSE06": -0.14, "HISS": -0.1, "TASK": -0.33}, "0/−1": {"HSE06": 1.84, "HISS": 2.27, "TASK": 1.44, "r²SCAN": 1.45}}, "passivated": "No deep level was found."}, "agreement_of_the_functionals": {"spread_of_the_binding_energy_at_mid-gap": "0.07 eV, or 2% of HSE06's binding energy", "all_give_the_reaction_with_the_elements_one_sign": true, "all_give_one_effect_on_the_gap": true}, "bare_at_mid-gap_in_HSE06": [{"charge": "0", "net_spin_moment_mu_B": 1, "atoms": [{"atom": "C2", "bonds_angstrom": {"Si17": 1.838, "Si19": 1.848, "Si16": 1.849}, "bond_angles_degrees": [112.6, 116.1, 116.9], "iao_charge": -0.82, "iao_charge_in_the_clean_stack": -0.99}], "largest_move_of_a_host_atom_angstrom": {"within 5 Å": 0.16, "beyond": 0.01}, "hirshfeld_spins": {"C2": 0.61}, "hyperfine_couplings_MHz": [{"atom": "C2", "isotope": "C-13", "isotropic": 101.1, "principal_values": [35.8, 35.9, 231.6]}, {"atom": "Si19", "isotope": "Si-29", "isotropic": 34.0, "principal_values": [32.8, 33.3, 36.1]}, {"atom": "C34", "isotope": "C-13", "isotropic": 24.8, "principal_values": [20.0, 20.2, 34.2]}, {"atom": "Si16", "isotope": "Si-29", "isotropic": 31.7, "principal_values": [30.5, 31.2, 33.4]}], "localised_orbitals": [{"eV": 2.3, "spin": "down", "filling": 0.0, "share_on_the_near_atoms": 0.88, "largest_shares": {"C2": 0.56}}], "included_correction_for_periodic_images_eV": 0.0}], "passivated_in_HSE06": [{"charge": "0", "net_spin_moment_mu_B": 0, "atoms": [{"atom": "C2", "bonds_angstrom": {"H187": 1.097, "Si17": 1.861, "Si19": 1.876, "Si16": 1.877}, "bond_angles_degrees": [106.2, 108.5, 108.6, 108.8, 112.1, 112.4], "iao_charge": -0.99, "iao_charge_in_the_clean_stack": -0.99}, {"atom": "H187", "bonds_angstrom": {"C2": 1.097}, "iao_charge": 0.21, "iao_charge_in_the_clean_stack": 0.21}], "distances_across_the_defect_angstrom": {"C2–H187": 1.1}, "largest_move_of_a_host_atom_angstrom": {"within 5 Å": 0.0, "beyond": 0.0}, "included_correction_for_periodic_images_eV": 0.0, "near_atoms_angstrom": {"H187": [-0.04, 0.0, -0.55], "C2": [0.04, 0.0, 0.55], "Si17": [-1.24, 1.19, 1.17], "Si19": [1.78, 0.51, 1.02], "Si16": [-0.39, -1.72, 1.17], "O266": [1.59, -1.42, -1.83], "O256": [-1.13, 2.66, -0.9], "C13": [-2.93, 0.67, 0.58], "C3": [-0.88, 2.91, 0.51], "C11": [0.9, -2.91, 0.55], "C1": [-2.09, -2.27, 0.55], "C7": [2.21, 2.25, 0.29], "O246": [-2.38, -0.97, -1.88], "Si206": [0.89, -2.77, -1.29], "C5": [3.09, -0.75, 0.43], "O251": [-0.61, -2.84, -1.86], "C34": [1.78, 0.51, 2.94], "C32": [-1.23, 1.22, 3.05], "C31": [-0.38, -1.72, 3.04]}}], "hydrogen's_vibrations_in_r²SCAN": {"charge": "0", "stretches_with_only_that_bond's_atoms_moving_per_cm": [{"bond": "C2–H187", "length_angstrom": 1.098, "with_H": {"harmonic": 3018, "anharmonic_fundamental": 2899}, "with_D": {"harmonic": 2216, "anharmonic_fundamental": 2151}}], "harmonic_modes_of_its_H_with_all_other_atoms_held_per_cm": [926, 954, 2911], "their_zero_point_energy_eV": {"H": 0.297, "D": 0.21}}, "charges_tried_and_not_held_with_the_passivant": {"r²SCAN": {"+2": "a hole lay in the stack's own filled states, wholly or in part"}}, "run_times": ["r²SCAN relaxation in our DFT code, 25 runs (281 to 283 atoms): 42 to 709 s each on 16 vCPUs (AMD EPYC, Intel Xeon).", "search of the defect's forms with the learned potential PET-MAD, 4 runs (281 to 283 atoms): 285 to 900 s each on 16 vCPUs (AMD EPYC, Intel Xeon).", "r²SCAN single point with a search for lower states in our DFT code, 8 runs (281 to 283 atoms): 88 to 405 s each on 16 vCPUs (AMD EPYC, Intel Xeon 6975P-C).", "r²SCAN rough single points on the proposed forms in our DFT code, 10 runs (281 to 283 atoms): 41 to 267 s each on 16 vCPUs (AMD EPYC, Intel Xeon).", "HSE06 relaxation in our DFT code, 10 runs (281 to 283 atoms): 197 to 907 s each on 16 vCPUs (AMD EPYC, AMD EPYC 9755, Intel Xeon 6975P-C).", "HSE06 single point with a search for lower states in our DFT code, 4 runs (282 to 283 atoms): 28 to 41 s each on one H200.", "HSE06 single point with a search for lower states in our DFT code, 4 runs (281 to 282 atoms): 420 to 956 s each on 32 vCPUs (AMD EPYC, Intel Xeon).", "HISS single point with a search for lower states in our DFT code, 4 runs (281 to 282 atoms): 651 to 955 s each on 32 vCPUs (AMD EPYC, Intel Xeon).", "HISS single point with a search for lower states in our DFT code (282 atoms): 53 s on one H200.", "TASK single point with a search for lower states in our DFT code, 4 runs (281 to 282 atoms): 84 to 667 s each on 16 vCPUs (AMD EPYC, Intel Xeon 6975P-C).", "relaxations with a learned potential, and not DFT, 7 runs (282 to 283 atoms): 7 to 13 s each on one shared H100.", "r²SCAN displacements of hydrogen in our DFT code (282 atoms): 404 s on 16 vCPUs (AMD EPYC).", "HSE06 relaxation in our DFT code (283 atoms): 26 s on one H100."]}